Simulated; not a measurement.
{"formula": "BaMg(CO3)2", "space_group": "R-3c", "property": "electronic permittivity and Born charges", "method": {"name": "HSE06 perturbation theory, with the ions held, on the structure from r²SCAN", "program": "dft", "known_error": "In our tests of HSE06 on 19 crystals without moments, the electronic permittivity was typically 2% from the measured one, and at worst 35% too low."}, "notes": ["The indices and the reflectance, at normal incidence, hold well below the gap and above the vibrations, and the polarisability is by Clausius and Mossotti's relation. A single permittivity is a mean over directions, and the single index and the reflectance follow from the mean electronic permittivity. The principal indices are listed lowest first, and the birefringence is their spread.", "Tensors have x along a and y in the plane of a and b, and a Born tensor is that of the atom at its site's listed position, with a row for each direction of the field.", "The structure's stability wasn't tested in HSE06.", "The remaining notes are on the crystal's structure and ground state.", "The gap in r²SCAN is typically 20 to 30% too narrow, by our tests."], "values": {"electronic_permittivity": 2.63, "refractive_index": 1.62, "principal_refractive_indices": [1.51, 1.676, 1.676], "birefringence": 0.166, "reflectance_below_the_gap": 0.056, "electronic_polarisability_Å3_per_formula_unit": 10.3, "electronic_permittivity_tensor": [[2.81, 0, 0], [0, 2.81, 0], [0, 0, 2.28]], "born_charges_e": [{"site": "Ba", "mean": 2.64, "tensor": [[2.71, 0, 0], [0, 2.71, 0], [0, 0, 2.5]]}, {"site": "Mg", "mean": 2.39, "tensor": [[2.48, -0.12, 0], [0.12, 2.48, 0], [0, 0, 2.21]]}, {"site": "C", "mean": 2.18, "tensor": [[3.09, 0.05, 0], [-0.05, 3.09, 0], [0, 0, 0.36]]}, {"site": "O", "mean": -1.56, "tensor": [[-1.98, -0.56, 0.05], [-0.61, -1.81, -0.1], [0.12, -0.03, -0.9]]}]}, "measured": ["Measured: refractive index 1.519 (at 589 nm, along c, 298 K, immersion).", "Measured: refractive index 1.694 (at 589 nm, in the basal plane, 298 K, immersion)."], "structure": {"cell": {"a": 5.025, "c": 33.489}, "sites": [["Ba", "6a", 0, 0, 0.25], ["Mg", "6b", 0, 0, 0], ["C", "12c", 0, 0, 0.1306], ["O", "36f", 0.0418, 0.4821, 0.2962]], "relaxed_in": "r²SCAN", "starting_structure": "a calculated one from the Materials Project"}, "ground_state": {"method": "r²SCAN", "program": "dft", "energy_above_hull_meV_per_atom": 1, "magnetic_order": "none"}, "notes_on_the_results": {"notes": ["The remaining notes are on the crystal's structure and ground state.", "The crystal's relaxation began in space group C2/c with 20 atoms in the primitive cell, and ended within 0.03 Å of the higher symmetry of space group R-3c."]}, "run_times": {"this_property": ["HSE06 single point (20 atoms, 15 k-points): 9 s on 16 vCPUs (Intel Xeon).", "HSE06 DFPT permittivity and Born charges with their ground state (20 atoms, 15 k-points, further k-points of its own for the field's response): 59 s on 16 vCPUs (AMD EPYC).", "Together these used 18 vCPU-minutes."]}}